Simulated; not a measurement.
{"formula": "Mg4CuAu3", "space_group": "R-3m", "property": "Mössbauer parameters", "of": {"nucleus": "197Au"}, "method": {"name": "r²SCAN", "program": "dft", "known_error": "Those of linear gold(I) were 11 to 38% too small, and those of square-planar gold(III) up to 1.9 mm/s off, most of all where the measured one is near zero."}, "notes": ["Spin–orbit coupling is left out, which can move the gradients at and beside Au. In our tests it moved some heavy elements' by next to nothing, and Bi's in Bi₂Se₃ by over half.", "The line was fitted to shifts from −1.47 to +2.45 mm/s, so one outside that range may be further off."], "caution": "Some of these results are doubtful; see the notes after them.", "values": {"sites": {"Au1": {"isomer_shift_mm_per_s": null, "quadrupole_splitting_mm_per_s": 0.04}, "Au2": {"isomer_shift_mm_per_s": null, "quadrupole_splitting_mm_per_s": 0.03}}}, "structure": {"cell": {"a": 4.571, "c": 22.484}, "sites": [["Mg", "6c", 0, 0, 0.1244], ["Mg", "6c", 0, 0, 0.3748], ["Cu", "3a", 0, 0, 0], ["Au", "3b", 0, 0, 0.5], ["Au", "6c", 0, 0, 0.2537]], "relaxed_in": "r²SCAN", "starting_structure": "a calculated one from the Alexandria database"}, "ground_state": {"method": "r²SCAN", "program": "dft", "energy_above_hull_meV_per_atom": 22, "magnetic_order": "none"}, "notes_on_the_results": {"notes": ["The parameters are for atoms at rest. Velocities are for the γ ray of 77.3 keV. The splitting has the sign of eQVzz, for the ground level's tabulated quadrupole moment Q of +547 mb (Stone, IAEA, INDC(NDS)-0833, 2021). A site's number counts its element's sites in the structure's order.", "At Au1 the isomer shift comes out as +4.41 mm/s.", "At Au1, a coarser mesh of k-points changes the quadrupole splitting by 0.02 mm/s.", "So its gradient, in 10²¹ V/m², isn't given as a value: Vzz = +0.37 along c (towards a neighbouring Mg) and η = 0.", "At Au2 the isomer shift comes out as +4.66 mm/s.", "At Au2, a coarser mesh of k-points changes the quadrupole splitting by 0.01 mm/s.", "So its gradient, in 10²¹ V/m², isn't given as a value: Vzz = +0.29 along c (towards a neighbouring Mg) and η = 0.", "By Löwdin's projections in the DFT code, Au1's d orbitals hold 9.84 electrons, and dxy + dx²−y² − (dxz + dyz)/2 − dz² is 0.00, with z along the axis of Vzz; Au2's d orbitals hold 9.83 electrons, and dxy + dx²−y² − (dxz + dyz)/2 − dz² is 0.00, with z along the axis of Vzz. These counts move charge from anions to cations, so they compare only between sites with like neighbours, and to about 0.03 electron. A positive imbalance makes Vzz more positive, but uneven p orbitals, which aren't counted, often outweigh it.", "The isomer shift is against a source in Pt, from the density at the nucleus by a straight line that is fitted to the measured shifts of 12 sites. It misses those by nearly a fifth of their range, so the shift isn't given as a value."]}, "run_times": {"this_property": ["r²SCAN single point with electric field gradients (8 atoms, 2,916 k-points): 68 s on 4 vCPUs (Intel Xeon).", "r²SCAN single point with electric field gradients on a coarser k-mesh as a check (8 atoms, 1,372 k-points): 51 s on 4 vCPUs (Intel Xeon).", "r²SCAN single point (8 atoms, 864 k-points): 21 s on 4 vCPUs (AMD EPYC).", "Together these used 9.3 vCPU-minutes."]}}